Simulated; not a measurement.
{"material": "Al₀.₈₁₂₅Ga₀.₁₈₇₅N/In₀.₁₂₅Al₀.₅₆₂₅Ga₀.₃₁₂₅N on GaN(0001)", "family": "junctions of wurtzite nitrides and oxides", "design": {"substrate": "GaN", "face": "0001", "first": "Al0.8125Ga0.1875N", "second": "In0.125Al0.5625Ga0.3125N"}, "junction": "Al₀.₈₁₂₅Ga₀.₁₈₇₅N/In₀.₁₂₅Al₀.₅₆₂₅Ga₀.₃₁₂₅N on GaN(0001)", "substrate": "GaN", "face": "0001", "method": "VASP. Each layer is strained to the substrate's lattice and relaxed in r²SCAN+rVV10. Its band edges are HSE06's, plus the shift that spin–orbit coupling gives the valence edge in r²SCAN. A superlattice of the two, relaxed in r²SCAN, lines them up. An alloy's conduction edge is the centre of its lowest unfolded valley.", "check_against_measurements": {"summary": "Against ten measured wurtzite junctions, all with GaN or ZnO as one side, changes in the barrier for holes were worse than predicting none. That comes from ScAlN on GaN, which missed a second-hand value (Jin et al., 2020, as quoted by Lonergan et al., 2026) by 0.79 eV. Our DFT code gives the same barrier within 0.01, and the cause is unchecked. Scandium was left out of these rules after that was seen. The other nine missed by 0.07 on average, where their measured barriers average only 0.11 and none is over 0.25, so they miss the bar too. Of four barriers for electrons, two came out at about half the measured value, and one at over twice it. Larger barriers are unchecked, and the gaps weren't scored.", "properties": {"barrier for electrons": {"bar": "missed, with only four measured junctions against the six needed, which were 0.18 eV off on barriers that average 0.33", "least_change_taken_as_resolved": "0.35 eV"}, "barrier for holes": {"bar": "missed, with an error in a change of 0.25 eV, or 0.09 without one junction with scandium, where predicting no change has 0.17 and the bar is half of that", "least_change_taken_as_resolved": "0.35 eV"}}, "failed": {"barrier for holes, counting one junction with scandium, which was then left out of the family": "an error in a change of 0.25 eV, against a bar of 0.09 and 0.17 for predicting no change"}}, "limits": "The atoms are at rest and the interfaces abrupt. Each layer is taken as coherent and uniform, whether or not it could be grown so. This method's gaps are mostly too small, by up to about 0.3 eV in cubic III–V compounds, 0.5 in cubic II–VI ones and 0.9 in ZnO, so it can close a narrow gap that is really open. On this polar face the layers' polarisation gives them fields. The barriers are the steps at the interfaces, without those. An alloy's small cell can split its top valence bands without any strain, which lifts its valence edge. The small cell also mixes the valleys, so the conduction edge can lie 0.3 eV above the cell's lowest level, and is then uncertain by about 0.1. The line-up is the mean over two cuts of the alloy's cell, of which the first is shown.", "definition": "A barrier is the step in energy that a carrier meets in passing from the first layer into the second, as the mean of the superlattice's two interfaces. For electrons it is the second layer's conduction edge less the first's, and for holes the first layer's valence edge less the second's.", "barriers_eV": {"HSE06": {"electrons": -0.768, "holes": -0.116}, "HSE06 with spin–orbit coupling": {"electrons": -0.768, "holes": -0.124}}, "alignment_as_calculated": "of type I, with both carriers in the second layer, though its smaller barrier is near enough to zero for the method's error to change the type", "fields_along_0001_in_the_superlattices_layers_MV_per_cm": [3.2, -2.9], "first_layer": {"material": "Al0.8125Ga0.1875N", "cell": "one special quasirandom structure of 32 atoms", "unstrained_a_by_Vegards_law_A": 3.117, "mean_strain_in_plane_percent": 2.09, "strain_along_growth_axis_percent": -1.05, "mean_tensile_stress_in_plane_GPa": 9.5, "mean_bond_lengths_A": {"Al–N": 1.911, "Ga–N": 1.961}, "band_gap_eV": {"HSE06": 4.669, "HSE06 with spin–orbit coupling": 4.669}, "HSE06_valleys_above_conduction_edge_eV": {"Γ": [0.0], "U": [1.28, 1.28, 1.28], "K": [1.68], "M": [1.86, 1.84, 1.84]}, "r2SCAN_splitting_of_top_two_valence_bands_by_strain_and_the_cells_low_symmetry_eV": 0.311, "structure_before_relaxing": {"cell_A": [[6.364, 0.0, 0.0], [-3.182, 5.511, 0.0], [0.0, 0.0, 9.897]], "symbols": ["Al", "N", "Al", "N", "Al", "N", "Al", "N", "Al", "N", "Al", "N", "Al", "N", "Ga", "N", "Ga", "N", "Al", "N", "Al", "N", "Al", "N", "Ga", "N", "Al", "N", "Al", "N", "Al", "N"], "positions_A": [[0.0, 1.837, 1.237], [0.0, 1.837, 3.093], [1.591, 0.919, 3.711], [1.591, 0.919, 0.619], [0.0, 1.837, 6.185], [0.0, 1.837, 8.041], [1.591, 0.919, 8.66], [1.591, 0.919, 5.567], [-1.591, 4.593, 1.237], [-1.591, 4.593, 3.093], [0.0, 3.674, 3.711], [0.0, 3.674, 0.619], [-1.591, 4.593, 6.185], [-1.591, 4.593, 8.041], [0.0, 3.674, 8.66], [0.0, 3.674, 5.567], [3.182, 1.837, 1.237], [3.182, 1.837, 3.093], [4.773, 0.919, 3.711], [4.773, 0.919, 0.619], [3.182, 1.837, 6.185], [3.182, 1.837, 8.041], [4.773, 0.919, 8.66], [4.773, 0.919, 5.567], [1.591, 4.593, 1.237], [1.591, 4.593, 3.093], [3.182, 3.674, 3.711], [3.182, 3.674, 0.619], [1.591, 4.593, 6.185], [1.591, 4.593, 8.041], [3.182, 3.674, 8.66], [3.182, 3.674, 5.567]]}, "structure_after_relaxing": {"cell_A": [[6.364, 0.0, 0.0], [-3.182, 5.511, 0.0], [0.0, 0.0, 9.915]], "symbols": ["Al", "N", "Al", "N", "Al", "N", "Al", "N", "Al", "N", "Al", "N", "Al", "N", "Ga", "N", "Ga", "N", "Al", "N", "Al", "N", "Al", "N", "Ga", "N", "Al", "N", "Al", "N", "Al", "N"], "positions_A": [[0.001, 1.831, 1.225], [-0.001, 1.833, 3.133], [1.588, 0.917, 3.703], [1.556, 0.898, 0.632], [0.002, 1.836, 6.159], [0.003, 1.798, 8.053], [1.588, 0.917, 8.637], [1.591, 0.918, 5.602], [-1.595, 4.597, 1.225], [-1.595, 4.594, 3.133], [-0.005, 3.671, 3.698], [-0.034, 3.655, 0.688], [-1.592, 4.595, 6.159], [-1.624, 4.615, 8.053], [-0.003, 3.673, 8.639], [-0.003, 3.672, 5.603], [3.183, 1.838, 1.214], [3.183, 1.838, 3.181], [4.776, 0.922, 3.715], [4.809, 0.94, 0.608], [3.18, 1.836, 6.167], [3.178, 1.835, 8.076], [4.775, 0.92, 8.623], [4.773, 0.922, 5.612], [1.598, 4.597, 1.225], [1.594, 4.595, 3.19], [3.187, 3.675, 3.715], [3.218, 3.695, 0.608], [1.591, 4.593, 6.155], [1.622, 4.611, 8.055], [3.184, 3.675, 8.623], [3.185, 3.672, 5.612]]}}, "second_layer": {"material": "In0.125Al0.5625Ga0.3125N", "cell": "one special quasirandom structure of 32 atoms", "unstrained_a_by_Vegards_law_A": 3.182, "mean_strain_in_plane_percent": 0.0, "strain_along_growth_axis_percent": 0.22, "mean_tensile_stress_in_plane_GPa": 0.3, "mean_bond_lengths_A": {"Al–N": 1.904, "Ga–N": 1.956, "In–N": 2.098}, "band_gap_eV": {"HSE06": 3.785, "HSE06 with spin–orbit coupling": 3.778}, "HSE06_valleys_above_conduction_edge_eV": {"Γ": [0.0], "U": [1.83, 1.78, 1.78], "K": [2.33], "M": [2.65, 2.63, 2.63]}, "r2SCAN_splitting_of_top_two_valence_bands_by_strain_and_the_cells_low_symmetry_eV": 0.016, "structure_before_relaxing": {"cell_A": [[6.364, 0.0, 0.0], [-3.182, 5.511, 0.0], [0.0, 0.0, 10.258]], "symbols": ["Al", "N", "In", "N", "Al", "N", "Ga", "N", "Al", "N", "Ga", "N", "Al", "N", "Al", "N", "Al", "N", "Al", "N", "In", "N", "Ga", "N", "Al", "N", "Al", "N", "Ga", "N", "Ga", "N"], "positions_A": [[0.0, 1.837, 1.282], [0.0, 1.837, 3.206], [1.591, 0.919, 3.847], [1.591, 0.919, 0.641], [0.0, 1.837, 6.411], [0.0, 1.837, 8.335], [1.591, 0.919, 8.976], [1.591, 0.919, 5.77], [-1.591, 4.593, 1.282], [-1.591, 4.593, 3.206], [0.0, 3.674, 3.847], [0.0, 3.674, 0.641], [-1.591, 4.593, 6.411], [-1.591, 4.593, 8.335], [0.0, 3.674, 8.976], [0.0, 3.674, 5.77], [3.182, 1.837, 1.282], [3.182, 1.837, 3.206], [4.773, 0.919, 3.847], [4.773, 0.919, 0.641], [3.182, 1.837, 6.411], [3.182, 1.837, 8.335], [4.773, 0.919, 8.976], [4.773, 0.919, 5.77], [1.591, 4.593, 1.282], [1.591, 4.593, 3.206], [3.182, 3.674, 3.847], [3.182, 3.674, 0.641], [1.591, 4.593, 6.411], [1.591, 4.593, 8.335], [3.182, 3.674, 8.976], [3.182, 3.674, 5.77]]}, "structure_after_relaxing": {"cell_A": [[6.364, 0.0, 0.0], [-3.182, 5.511, 0.0], [0.0, 0.0, 10.281]], "symbols": ["Al", "N", "In", "N", "Al", "N", "Ga", "N", "Al", "N", "Ga", "N", "Al", "N", "Al", "N", "Al", "N", "Al", "N", "In", "N", "Ga", "N", "Al", "N", "Al", "N", "Ga", "N", "Ga", "N"], "positions_A": [[-0.016, 1.857, 1.245], [-0.123, 1.888, 3.109], [1.574, 0.909, 3.827], [1.582, 0.913, 0.736], [-0.014, 1.833, 6.445], [-0.021, 1.874, 8.361], [1.561, 0.901, 9.037], [1.471, 0.849, 5.945], [-1.582, 4.569, 1.245], [-1.608, 4.461, 3.109], [-0.011, 3.668, 3.834], [0.009, 3.679, 0.617], [-1.601, 4.583, 6.445], [-1.569, 4.557, 8.361], [-0.004, 3.672, 8.989], [-0.037, 3.653, 5.823], [3.198, 1.846, 1.262], [3.302, 1.906, 3.164], [4.791, 0.925, 3.774], [4.78, 0.902, 0.718], [3.22, 1.859, 6.448], [3.179, 1.836, 8.558], [4.786, 0.898, 9.052], [4.915, 0.893, 5.673], [1.581, 4.587, 1.283], [1.613, 4.605, 3.192], [3.196, 3.686, 3.774], [3.171, 3.688, 0.718], [1.609, 4.603, 6.377], [1.557, 4.573, 8.361], [3.171, 3.696, 9.052], [3.231, 3.81, 5.673]]}}, "superlattice_before_relaxing": {"cell_A": [[6.364, 0.0, 0.0], [-3.182, 5.511, 0.0], [0.0, 0.0, 30.293]], "symbols": ["Al", "N", "Al", "N", "Al", "N", "Al", "N", "Al", "N", "Al", "N", "Al", "N", "Ga", "N", "Ga", "N", "Al", "N", "Al", "N", "Al", "N", "Ga", "N", "Al", "N", "Al", "N", "Al", "N", "Al", "N", "Al", "N", "Al", "N", "Al", "N", "Ga", "N", "Al", "N", "Ga", "N", "Al", "N", "Al", "N", "In", "N", "Al", "N", "Ga", "N", "Al", "N", "Ga", "N", "Al", "N", "Al", "N", "Al", "N", "Al", "N", "In", "N", "Ga", "N", "Al", "N", "Al", "N", "Ga", "N", "Ga", "N", "Al", "N", "In", "N", "Al", "N", "Ga", "N", "Al", "N", "Al", "N", "Al", "N", "Al", "N"], "positions_A": [[0.001, 1.831, 1.225], [-0.001, 1.833, 3.133], [1.588, 0.917, 3.703], [1.556, 0.898, 0.632], [0.002, 1.836, 6.159], [0.003, 1.798, 8.053], [1.588, 0.917, 8.637], [1.591, 0.918, 5.602], [-1.595, 4.597, 1.225], [-1.595, 4.594, 3.133], [-0.005, 3.671, 3.698], [-0.034, 3.655, 0.688], [-1.592, 4.595, 6.159], [-1.624, 4.615, 8.053], [-0.003, 3.673, 8.639], [-0.003, 3.672, 5.603], [3.183, 1.838, 1.214], [3.183, 1.838, 3.181], [4.776, 0.922, 3.715], [4.809, 0.94, 0.608], [3.18, 1.836, 6.167], [3.178, 1.835, 8.076], [4.775, 0.92, 8.623], [4.773, 0.922, 5.612], [1.598, 4.597, 1.225], [1.594, 4.595, 3.19], [3.187, 3.675, 3.715], [3.218, 3.695, 0.608], [1.591, 4.593, 6.155], [1.622, 4.611, 8.055], [3.184, 3.675, 8.623], [3.185, 3.672, 5.612], [0.001, 1.831, 11.139], [-0.001, 1.833, 13.048], [1.588, 0.917, 13.618], [1.556, 0.898, 10.546], [-1.595, 4.597, 11.139], [-1.595, 4.594, 13.048], [-0.005, 3.671, 13.612], [-0.034, 3.655, 10.603], [3.183, 1.838, 11.128], [3.183, 1.838, 13.095], [4.776, 0.922, 13.629], [4.809, 0.94, 10.523], [1.598, 4.597, 11.14], [1.594, 4.595, 13.105], [3.187, 3.675, 13.629], [3.218, 3.695, 10.523], [-0.016, 1.857, 16.117], [-0.123, 1.888, 17.981], [1.574, 0.909, 18.699], [1.582, 0.913, 15.608], [-0.014, 1.833, 21.317], [-0.021, 1.874, 23.233], [1.561, 0.901, 23.909], [1.471, 0.849, 20.816], [-1.582, 4.569, 16.117], [-1.608, 4.461, 17.981], [-0.011, 3.668, 18.706], [0.009, 3.679, 15.489], [-1.601, 4.583, 21.317], [-1.569, 4.557, 23.233], [-0.004, 3.672, 23.86], [-0.037, 3.653, 20.695], [3.198, 1.846, 16.134], [3.302, 1.906, 18.036], [4.791, 0.925, 18.646], [4.78, 0.902, 15.59], [3.22, 1.859, 21.32], [3.179, 1.836, 23.43], [4.786, 0.898, 23.924], [4.915, 0.893, 20.545], [1.581, 4.587, 16.155], [1.613, 4.605, 18.064], [3.196, 3.686, 18.646], [3.171, 3.688, 15.59], [1.609, 4.603, 21.249], [1.557, 4.573, 23.233], [3.171, 3.696, 23.924], [3.231, 3.81, 20.545], [-0.016, 1.857, 26.398], [-0.123, 1.888, 28.262], [1.574, 0.909, 28.98], [1.582, 0.913, 25.889], [-1.582, 4.569, 26.398], [-1.608, 4.461, 28.262], [-0.011, 3.668, 28.987], [0.009, 3.679, 25.77], [3.198, 1.846, 26.415], [3.302, 1.906, 28.317], [4.791, 0.925, 28.927], [4.78, 0.902, 25.87], [1.581, 4.587, 26.436], [1.613, 4.605, 28.345], [3.196, 3.686, 28.927], [3.171, 3.688, 25.87]]}, "superlattice_after_relaxing": {"cell_A": [[6.364, 0.0, 0.0], [-3.182, 5.511, 0.0], [0.0, 0.0, 30.293]], "symbols": ["Al", "N", "Al", "N", "Al", "N", "Al", "N", "Al", "N", "Al", "N", "Al", "N", "Ga", "N", "Ga", "N", "Al", "N", "Al", "N", "Al", "N", "Ga", "N", "Al", "N", "Al", "N", "Al", "N", "Al", "N", "Al", "N", "Al", "N", "Al", "N", "Ga", "N", "Al", "N", "Ga", "N", "Al", "N", "Al", "N", "In", "N", "Al", "N", "Ga", "N", "Al", "N", "Ga", "N", "Al", "N", "Al", "N", "Al", "N", "Al", "N", "In", "N", "Ga", "N", "Al", "N", "Al", "N", "Ga", "N", "Ga", "N", "Al", "N", "In", "N", "Al", "N", "Ga", "N", "Al", "N", "Al", "N", "Al", "N", "Al", "N"], "positions_A": [[-0.018, 1.841, 1.248], [-0.019, 1.841, 3.146], [1.584, 0.915, 3.69], [1.555, 0.898, 0.798], [0.003, 1.833, 6.173], [0.003, 1.797, 8.063], [1.588, 0.917, 8.657], [1.59, 0.918, 5.595], [-1.596, 4.575, 1.248], [-1.597, 4.575, 3.146], [-0.005, 3.671, 3.72], [-0.037, 3.653, 0.64], [-1.593, 4.597, 6.173], [-1.624, 4.616, 8.063], [-0.005, 3.671, 8.664], [-0.001, 3.674, 5.616], [3.206, 1.851, 1.231], [3.192, 1.843, 3.189], [4.773, 0.918, 3.734], [4.813, 0.944, 0.547], [3.176, 1.834, 6.182], [3.178, 1.835, 8.088], [4.775, 0.922, 8.646], [4.771, 0.917, 5.623], [1.6, 4.598, 1.192], [1.593, 4.594, 3.169], [3.182, 3.674, 3.734], [3.223, 3.696, 0.547], [1.59, 4.592, 6.184], [1.622, 4.611, 8.077], [3.186, 3.674, 8.646], [3.179, 3.673, 5.623], [0.004, 1.83, 11.17], [0.004, 1.832, 13.076], [1.592, 0.919, 13.666], [1.556, 0.899, 10.562], [-1.595, 4.6, 11.17], [-1.593, 4.599, 13.076], [0.003, 3.676, 13.638], [-0.035, 3.654, 10.624], [3.183, 1.838, 11.159], [3.184, 1.838, 13.122], [4.778, 0.919, 13.659], [4.811, 0.943, 10.542], [1.6, 4.598, 11.162], [1.598, 4.597, 13.116], [3.185, 3.679, 13.659], [3.222, 3.695, 10.542], [-0.013, 1.853, 16.098], [-0.122, 1.882, 17.967], [1.576, 0.91, 18.682], [1.598, 0.922, 15.576], [-0.015, 1.835, 21.298], [-0.023, 1.875, 23.222], [1.557, 0.899, 23.887], [1.469, 0.848, 20.808], [-1.584, 4.574, 16.098], [-1.613, 4.465, 17.967], [-0.009, 3.669, 18.671], [0.01, 3.68, 15.529], [-1.6, 4.581, 21.298], [-1.57, 4.554, 23.222], [-0.006, 3.671, 23.85], [-0.037, 3.653, 20.677], [3.205, 1.85, 16.127], [3.306, 1.909, 18.032], [4.793, 0.924, 18.631], [4.775, 0.914, 15.547], [3.219, 1.858, 21.299], [3.177, 1.834, 23.419], [4.784, 0.896, 23.905], [4.915, 0.892, 20.536], [1.592, 4.594, 16.125], [1.621, 4.61, 18.045], [3.197, 3.689, 18.631], [3.179, 3.678, 15.547], [1.606, 4.601, 21.232], [1.553, 4.571, 23.224], [3.168, 3.696, 23.905], [3.23, 3.81, 20.536], [-0.019, 1.851, 26.385], [-0.126, 1.879, 28.258], [1.588, 0.917, 28.957], [1.578, 0.911, 25.877], [-1.588, 4.569, 26.385], [-1.618, 4.463, 28.258], [-0.012, 3.668, 28.952], [0.006, 3.678, 25.769], [3.196, 1.845, 26.382], [3.302, 1.906, 28.28], [4.772, 0.933, 28.916], [4.779, 0.9, 25.857], [1.583, 4.588, 26.423], [1.619, 4.609, 28.344], [3.194, 3.667, 28.916], [3.169, 3.689, 25.857]]}, "run_times": ["r²SCAN+rVV10 relaxation of a strained layer in VASP, 2 runs (32 atoms): 821 to 1,308 s each on 16 vCPUs (Intel Xeon).", "r²SCAN and HSE06 levels of a strained layer in VASP, 2 runs (32 atoms): 803 to 1,293 s each on 16 vCPUs (AMD EPYC, Intel Xeon).", "r²SCAN levels of a strained layer, without and with spin–orbit coupling, in VASP, 2 runs (32 atoms): 441 to 773 s each on 16 vCPUs (Intel Xeon).", "r²SCAN relaxation of the superlattice in VASP, 2 runs (96 atoms): 844 to 1,168 s each on 60 vCPUs (AMD EPYC, Intel Xeon)."]}